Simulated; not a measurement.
{"formula": "Pd2AuZn4", "space_group": "I4/mmm", "property": "relaxed structure and formation energy", "method": {"name": "r²SCAN", "program": "dft", "known_error": "On alloys and other crystals with few anions or none in our tests, it missed measured formation enthalpies by 0.05 eV per atom and volumes by 1.5% on average. Its competing phases and elements may have used any of our builds. Put on one zero, their energies agreed within 0.13 meV per atom in nine of ten, but about one magnetic run in fifty ended in another state."}, "notes": ["A learned potential took the relaxation's first steps, and DFT finished it. No distortion of lower symmetry was looked for, except any that an order of spins or orbitals brings, so the crystal may be unstable against one.", "The values with spin–orbit coupling rest on a further run, with no atom moved. All the others leave it out.", "The hull is built from a list of measured and predicted phases of these elements, in the same method. Most of those were relaxed by a learned potential and then loosely by DFT, which in a few left the potential's cell as it was.", "In our tests the cohesive energies of 22 transition metals missed by 0.4 eV per atom on average, and a compound carries its elements' errors in proportion.", "The states at the Fermi level are averaged over about 0.1 eV.", "The formation energy is relative to fcc Pd (ferromagnetic in r²SCAN, unlike the real metal; the moments lower that metal by about 10 meV per Pd atom), fcc Au and hcp Zn.", "Our list of phases has no other structure of this formula, so none was compared."], "values": {"formation_energy_eV_per_atom": -0.37, "energy_above_hull_meV_per_atom": 59, "cohesive_energy_eV_per_atom": 2.87, "band_gap_eV": 0.0, "states_at_fermi_level_per_eV_per_atom": 0.28, "unenhanced_sommerfeld_coefficient_mJ_per_K2_per_mol_of_atoms": 0.66, "density_g_per_cm3": 10.08, "volume_Å3_per_atom": 15.81, "magnetic_order": "none", "formation_energy_with_spin_orbit_eV_per_atom": -0.374, "band_gap_with_spin_orbit_eV": 0.0, "states_at_fermi_level_with_spin_orbit_per_eV_per_atom": 0.28, "dimensions_of_bonding": 3, "is_polar": false, "nearest_neighbours_Å": {"Au–Zn": 2.62, "Pd–Zn": 2.62}, "neighbours": {"Pd": "8 Zn at 2.62 Å, 2 Pd at 2.96 Å and 2 Au at 3.06 Å [distorted cuboctahedron]", "Au": "8 Zn at 2.62 Å and 4 Pd at 3.06 Å [distorted cuboctahedron]", "Zn": "2 Au at 2.62 Å, 4 Pd at 2.62 Å and 6 Zn (2 at 2.96 and 4 at 3.06 Å)"}, "lowest_mixture_of_other_formulas": [{"formula": "PdZn", "space_group": "P4/mmm", "share_of_atoms": 0.429, "formation_energy_eV_per_atom": -0.596, "structure_is_from": "the Materials Project"}, {"formula": "PdZn3", "space_group": "I4/mmm", "share_of_atoms": 0.286, "formation_energy_eV_per_atom": -0.376, "structure_is_from": "the Materials Project"}, {"formula": "AuZn", "space_group": "P2_13", "share_of_atoms": 0.286, "formation_energy_eV_per_atom": -0.232, "structure_is_by_analogy": true}], "energy_above_that_mixture_meV_per_atom": 59}, "structure": {"cell": {"a": 6.117, "c": 5.914}, "sites": [["Pd", "4c", 0, 0.5, 0], ["Au", "2a", 0, 0, 0], ["Zn", "8f", 0.25, 0.25, 0.25]], "relaxed_in": "r²SCAN", "before_relaxation": {"source": "a calculated one from the Alexandria database", "space_group": "I4/mmm", "cell": {"a": 6.229, "c": 5.932}, "sites": [["Pd", "4c", 0, 0.5, 0], ["Au", "2a", 0, 0, 0], ["Zn", "8f", 0.25, 0.25, 0.25]]}}, "notes_on_the_results": {"notes": ["The AuZn in the mixture lies 10 meV per atom below a measured form, which is in space group Pm-3m (COD 1510322).", "No lower state came from starting with parallel spins."]}, "run_times": {"relaxation_and_ground_state": ["The learned potential PET-MAD, first guess at the structure, which DFT may not use (7 atoms): 18 s on 4 vCPUs (AMD EPYC).", "r²SCAN single point, 5 runs (7 atoms): from 7 s (256 k-points, light settings) to 12 s (768 k-points) on 4 vCPUs (AMD EPYC), summing to 47 s.", "r²SCAN relaxation (7 atoms, 7×7×7 k-mesh, 6 steps): 10 s on 4 vCPUs (AMD EPYC).", "r²SCAN single point with band energies (7 atoms, 8×8×8 k-mesh, bands at 197 k-points): 15 s on 4 vCPUs (AMD EPYC).", "r²SCAN single point with density of states (7 atoms, 192 k-points, 1,536-point k-mesh for the density of states): 15 s on 4 vCPUs (AMD EPYC).", "r²SCAN+SOC single point with density of states (7 atoms, 192 k-points, 1,536-point k-mesh for the density of states): 20 s on 16 vCPUs (AMD EPYC).", "Together these used 12 vCPU-minutes."]}}